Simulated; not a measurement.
{"formula": "Fr4TlCl5", "space_group": "I4", "property": "effective masses", "method": {"name": "r²SCAN+rVV10 without spin–orbit coupling or phonons, as the bare bands' conductivity masses, averaged over each edge's carriers at 300 K", "program": "The DFT code and BoltzTraP2 26.3.1", "known_error": "Without spin–orbit coupling, masses in compounds of Tl, Pb, Bi, Po or At can be far off, and in our tests on two lead chalcogenides were about four times the measured ones or more."}, "notes": ["A carrier's mass is the harmonic mean over directions.", "The distance to the next band is the least at one k-point, among the states within 0.1 eV of the edge.", "Spin–orbit coupling on its heavy atoms can change the masses markedly.", "Values are capped at 50 mₑ. A heavier mass is only rough, and the interpolation's noise can make it far too light.", "Coordinates of k are in the reciprocal axes of the conventional cell.", "The remaining notes are on the crystal's structure and ground state.", "Nearly all the compounds of Fr from which the hull is built are copies of like elements' compounds, so a missing competing phase is likelier than usual.", "Without spin–orbit coupling, the gap in r²SCAN+rVV10 of a halide of Tl or Pb is typically about 10% too narrow.", "With spin–orbit coupling a gap in r²SCAN+rVV10 is usually too narrow, so it needn't be nearer the real one than the gap without."], "structure": {"cell": {"a": 10.878, "c": 7.009}, "sites": [["Fr", "8c", 0.0939, 0.2977, 0], ["Tl", "2a", 0, 0, 0.5156], ["Cl", "2a", 0, 0, 0.0986], ["Cl", "8c", 0.0943, 0.2823, 0.5003]], "relaxed_in": "r²SCAN+rVV10", "starting_structure": "a guess, made by putting other elements into another crystal's structure, with its cell estimated from like compounds, by learned potentials and a fit to DFT's volumes"}, "values": {"electron_mass_mₑ": 0.99, "electron_masses_by_direction_mₑ": {"in the ab plane": 8.9, "along c": 0.36}, "electron_density_of_states_mass_mₑ": 3.3, "effective_density_of_conduction_states_at_300_K_per_cm3": 1.5e+20, "conduction_bottom_at": "near k = (0.03, 0, 0.48)", "distance_to_the_next_conduction_band_eV": 0.53, "hole_mass_mₑ": 2.9, "hole_masses_by_direction_mₑ": {"in the ab plane": "over 50", "along c": 1.0}, "hole_density_of_states_mass_mₑ": 7.5, "effective_density_of_valence_states_at_300_K_per_cm3": 5.2e+20, "valence_top_at": "zone-boundary point k = (0.5, 0.5, 0.5)", "distance_to_the_next_valence_band_eV": 0.68}, "ground_state": {"method": "r²SCAN+rVV10", "program": "dft", "energy_above_hull_meV_per_atom": 53, "magnetic_order": "none"}, "notes_on_the_results": {"notes": ["Holes, whose edge lies at the zone-boundary point k = (0.5, 0.5, 0.5): 62 mₑ in the ab plane and 1.00 along c, with a harmonic mean of 2.91. Their density-of-states mass, with all bands and valleys, is 7.55 mₑ. At the edge's own wavevector, the next band lies 0.83 eV lower. Among the states within 0.1 eV of the edge, that vertical distance falls to about 0.68 eV."]}, "run_times": {"this_property": ["r²SCAN+rVV10 single point with band energies, 2 runs (10 atoms, 32 k-points): 48 s (bands at 1 k-point) and 1.7 min (bands at 28 k-points) on 4 vCPUs (Intel Xeon).", "r²SCAN+rVV10 single point with band energies, 5 runs (10 atoms, 32 k-points): from 43 s (bands at 255 k-points) to 2.1 min (bands at 264 k-points) on 16 vCPUs, summing to 7.6 min.", "BoltzTraP2, band interpolation and Boltzmann transport (10 atoms, 3 bands, 699 irreducible k-points): 14 s on 4 vCPUs (Intel Xeon).", "Together these used 2.2 vCPU-hours."]}}